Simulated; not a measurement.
{"step": "As–H + H on an anion → bare As + H₂, in a cell of charge +1", "site": "a dangling bond on As, backed by two Ga and one In", "place": "1.1 Å into the In₀.₅Ga₀.₅As from interface 2, the lower (110) face of In₀.₅Ga₀.₅As under Al₂O₃", "stack": "Al₂O₃ on In₀.₅Ga₀.₅As(110)", "series": ["H that takes the H off one passivated site (at H120, a dangling bond on As, backed by two Ga and one In) in a stack of Al₂O₃ on In₀.₅Ga₀.₅As(110), by that H", "the step X–H + H on an anion → bare X + H₂, in a cell of charge +1 (X is the site's own atom), at the dangling bonds in a stack of Al₂O₃ on In₀.₅Ga₀.₅As(110)"], "model": "The clean cell has 262 atoms and is 11.8 × 12.5 Å in the plane. It repeats 18 Å of In₀.₅Ga₀.₅As and 12 Å of amorphous Al₂O₃, with no vacuum. The cell is a periodic stack of 18 Å of In₀.₅Ga₀.₅As(110), at its own r²SCAN lattice in the plane, and 12 Å of amorphous Al₂O₃, of about 3.2 g/cm³. The alloy is ordered, with In and Ga in alternate (110) planes, and Ga in the outer ones. The channel's two faces have 8 Ga–O, 4 As–Al, 2 Ga–H and 2 As–H bonds. The film has just enough oxygen to close every shell. The learned potentials NEP89 and PET-MAD melted the film and cooled it over about 110 ps, with restraints that kept the faces' chosen bonds, the layers and a small dipole, and kept it from crystallising. It was chosen from several such quenches for a clean gap and a weak field in the channel, in r²SCAN. r²SCAN made and undid 12 defects in it, to let it settle, and relaxed its atoms and its period. A real interface has many local structures, and this is only one model. Its faces' As was allowed to bond to the film's metal but not to O, which sets a large dipole. Six As and two Ga atoms there are threefold. In HSE06 the film's bands, and probably its defects' levels with them, lie 1.5 eV lower against the channel than on a cation-terminated (001) face, and the barrier for electrons is 1.2 eV in place of 2.8. Measured barriers are nearer the latter.", "method": "Plane-wave PAW DFT in our DFT code, with waves that fade out about a cutoff of 510 eV and end at 561, the one k-point (¼, ¼, ¼) and 0.01 eV of Gaussian smearing. A model of springs sketched routes for this step, with its possible partners and the sides from which they meet. PET-MAD and another learned potential followed those, and proposed 2 routes. The meta-GGA r²SCAN took a single point at each one's top, and relaxed the ends of each, with all atoms free in a fixed lattice. It ran a climbing-image nudged elastic band of five inner images on 2 of them, and the one with about the lowest top is given, with a preference for the named bonds and for low ends. The values in the screened hybrid HSE06 and the double range-separated hybrid HISS are single points on r²SCAN's structures. A charge's periodic images are removed by this study's own solution of Komsa and Pasquarello's model for layered dielectrics. A band edge is the bulk's in the same functional, lined up by the potential in its layer. Every functional's start, top and end were solved with a search for lower electronic states. This is one step at one site of one model, and another mechanism can be lower. The energies have no vibrations, tunnelling or temperature.", "known_errors": "Against 10 measured activation energies of H₂'s reaction with dangling bonds and of the H's loss, with zero-point terms, HSE06 was 0.35 eV off on average (16% of their size). That missed our marks, but beat predicting no change between like cases. The others' mean misses were: HISS 0.36 eV (17%), r²SCAN 0.39 eV (18%). At the Si and Ge of a channel, its barriers counted from H₂ in the gas were on average 0.33 eV too low (21%), and its energies to free an H atom 0.48 eV too high (18%). Some of the measured barriers count from H₂ dissolved in the oxide, which could move that first error by 0.1 eV (6%) either way. Those are all in Si, SiGe, SiC or SiO₂, and no other material's, passivant's or step's energy was checked. This stack's HSE06 barrier for holes from In₀.₅Ga₀.₅As into amorphous Al₂O₃, as a mean over its interfaces, is 1.04 eV (39%) over one laboratory's measurement. This stack's HSE06 barrier for electrons from the valence edge of In₀.₅Ga₀.₅As into amorphous Al₂O₃, as a mean over its interfaces, is 1.63 eV (48%) under the median of 2 laboratories' measurements. In 162 cases drawn at random, a wider search from another seed found a top over 0.1 eV lower in r²SCAN for 11, by up to 1.05 eV (65% of its barrier). In 124 cases, VASP's r²SCAN barrier on the same structures differed by 0.01 eV on average (0.9%).", "notes": ["In r²SCAN an atom over 5 Å away moves by over 0.4 Å between the ends, so the energies may include a change in the stack itself.", "The hybrids' values are single points on r²SCAN's path.", "In HSE06, HISS and r²SCAN the top has a hole in the stack's own bands, or on atoms further from the site. Its energy then may depend on this thin cell, so no barrier or reaction energy uses it.", "In HSE06, HISS and r²SCAN the end has a hole in the stack's own bands, or on atoms further from the site. Its energy then may depend on this thin cell, so no barrier or reaction energy uses it."], "conventions": "The reaction energy is the end's less the start's. Each is this route's own local minimum, with the reactants or the products side by side, and their lowest form can lie well under it. Atoms keep their numbers in the clean stack, but for added ones and the site's own H, which follow those, and z runs across the layers. Each near atom is given in one periodic image, so a bond may cross the cell's edge. An IAO charge is an atom's charge in our DFT code's intrinsic atomic orbitals. This thin cell's gap is wider than the bulk's, so it can hold a carrier on atoms that it would leave in a thick layer.", "bonds_in_r²SCAN": {"broken": ["As9–H263", "O140–Al152", "O170–H264"], "formed": ["Ga8–O170", "Ga104–O193", "H263–H264"]}, "paths": {"r²SCAN": {"distance_along_it_angstrom": [0.0, 2.26, 4.35, 6.02, 6.13, 8.06, 10.22], "uncorrected_energy_eV": [0.0, 2.17, 1.35, 1.06, 1.07, 0.92, 0.83], "lengths_angstrom": {"Ga8–O170": [3.33, 3.44, 2.47, 2.1, 2.1, 2.15, 2.13], "As9–H263": [1.51, 2.07, 3.1, 3.73, 3.74, 4.81, 6.05], "Ga104–O193": [2.55, 2.32, 2.21, 2.21, 2.21, 2.25, 2.22], "O140–Al152": [2.0, 2.1, 2.65, 2.71, 2.71, 2.63, 2.67], "O170–H264": [1.0, 1.34, 1.88, 2.23, 2.17, 3.28, 3.97], "H263–H264": [3.75, 0.9, 0.75, 0.75, 0.75, 0.75, 0.75]}}}, "hydrogen's_vibrations_in_r²SCAN": {"moving_atoms_with_all_others_held": ["H263", "H264"], "harmonic_modes_per_cm": {"start": [577, 658, 749, 1100, 2178, 2884], "top": ["1063i", 523, 686, 1011, 1224, 1928], "end": [233, 491, 538, 587, 626, 4096]}, "zero_point_energy_to_add_eV": {"barrier": {"H": -0.172, "D": -0.122}, "reverse_barrier": {"H": -0.074, "D": -0.053}, "reaction_energy": {"H": -0.098, "D": -0.069}}}, "electrons_in_HSE06": {"gap of In₀.₅Ga₀.₅As, eV": 0.52, "start": {"iao_charges": {"H263": 0.04, "H264": 0.36, "As9": -0.1, "O170": -0.78}}, "top": {"iao_charges": {"H263": -0.12, "H264": 0.2, "As9": -0.05, "O170": -0.88}, "hirshfeld_spins": {"As9": 0.4, "As105": -0.11}}, "end": {"iao_charges": {"H263": -0.02, "H264": 0.03, "As9": -0.24, "O170": -0.86}, "hirshfeld_spins": {"As6": 0.43, "As105": -0.22, "As17": 0.07}}}, "ends_in_r²SCAN": {"start": [{"atom": "H263", "bonds_angstrom": {"As9": 1.511}}, {"atom": "H264", "bonds_angstrom": {"O170": 1.003}}, {"atom": "As9", "bonds_angstrom": {"H263": 1.511, "Ga8": 2.479, "Ga10": 2.67, "In19": 2.675}, "bond_angles_degrees": [74.7, 77.0, 80.3, 100.8, 111.2, 132.3]}, {"atom": "O170", "bonds_angstrom": {"H264": 1.003, "Al253": 1.786, "Al152": 1.89}, "bond_angles_degrees": [106.7, 111.5, 113.3]}], "end": [{"atom": "H263", "bonds_angstrom": {"H264": 0.754}}, {"atom": "H264", "bonds_angstrom": {"H263": 0.754}}, {"atom": "As9", "bonds_angstrom": {"Ga8": 2.414, "Ga10": 2.474, "In19": 2.577}, "bond_angles_degrees": [100.9, 102.5, 107.5]}, {"atom": "O170", "bonds_angstrom": {"Al253": 1.748, "Al152": 1.824, "Ga8": 2.13}, "bond_angles_degrees": [108.5, 115.6, 126.9]}]}, "near_atoms_in_r²SCAN_angstrom": {"start": {"H264": [1.13, 0.14, -0.62], "H263": [-1.54, -0.47, 1.93], "O170": [0.35, 0.26, -1.24], "As9": [-2.38, -0.35, 0.68], "Al152": [0.17, -1.37, -2.19], "Ga8": [-1.49, 1.94, 0.97], "Al253": [0.51, 1.65, -2.34], "In13": [1.75, -0.38, 2.45], "Ga10": [-1.19, -2.73, 0.5], "O121": [-0.04, -2.85, -1.15], "As20": [0.25, 1.8, 2.62], "O133": [-1.61, -1.2, -2.57], "As3": [3.21, -0.29, 0.27], "O191": [1.95, -1.32, -2.6], "As22": [0.21, -2.52, 2.49], "Al143": [-2.73, 0.17, -2.78], "O151": [-0.55, 1.16, -3.62], "O178": [2.21, 1.76, -2.74], "O181": [-0.21, 3.27, -2.19], "Al131": [3.06, 0.1, -2.76], "O140": [0.18, -2.24, -3.99], "In19": [-4.32, -0.37, 2.52], "Al179": [0.05, -4.42, -1.96], "Al226": [1.99, -2.77, -3.76], "Ga4": [4.3, -2.48, 0.7], "As31": [-2.63, -0.38, 4.55], "Ga36": [-1.24, -2.47, 4.53], "O139": [1.54, -4.41, -2.99], "As6": [3.21, -4.54, 0.05], "O223": [3.81, -3.0, -3.8], "Al257": [4.99, -4.13, -3.02], "O193": [-0.2, 0.26, -11.42], "Ga104": [-1.13, 1.7, -13.3]}, "top, those over 0.1 Å from the start": {"H264": [0.0, 0.0, 0.0], "H263": [-0.37, -0.24, 0.78], "O170": [0.26, 0.24, -1.29], "As9": [-2.41, -0.3, 0.43], "Ga8": [-1.57, 1.95, 1.06], "In13": [1.75, -0.37, 2.3], "As3": [3.31, -0.31, 0.19], "In19": [-4.09, -0.4, 2.47], "Ga4": [4.41, -2.45, 0.71], "As31": [-2.52, -0.38, 4.58], "Ga104": [-1.05, 1.62, -13.21]}, "end, those over 0.1 Å from the start": {"H264": [2.64, -2.45, -1.16], "H263": [2.67, -3.2, -1.06], "O170": [0.05, 0.56, -1.01], "As9": [-2.64, -0.64, 0.32], "Al152": [0.02, -1.1, -1.78], "Ga8": [-1.15, 1.23, 0.61], "Al253": [0.37, 1.74, -2.25], "In13": [1.94, -0.59, 2.42], "Ga10": [-1.31, -2.71, 0.63], "O121": [-0.11, -2.75, -1.05], "As20": [0.37, 1.51, 2.52], "O133": [-1.6, -1.1, -2.61], "As3": [3.53, -0.59, 0.31], "O191": [1.65, -1.08, -2.61], "As22": [0.31, -2.65, 2.5], "O151": [-0.59, 1.32, -3.64], "O178": [2.08, 1.88, -2.71], "O181": [-0.3, 3.39, -2.19], "Al131": [2.88, 0.24, -2.83], "O140": [0.08, -2.29, -4.17], "In19": [-4.02, -0.52, 2.49], "Al179": [-0.07, -4.32, -1.9], "Al226": [1.8, -2.65, -3.78], "Ga4": [4.66, -2.68, 0.9], "As31": [-2.42, -0.54, 4.58], "Ga36": [-1.07, -2.63, 4.55], "O139": [1.44, -4.32, -2.92], "As6": [3.66, -4.83, 0.4], "O223": [3.66, -2.89, -3.74], "Al257": [4.89, -4.02, -3.04], "O193": [-0.22, 0.39, -11.53], "Ga104": [-1.04, 1.63, -13.18]}}, "other_routes_in_r²SCAN": ["Its top lies 0.00 eV over the given one's, and in it As3–As16 also forms."], "run_times": ["r²SCAN relaxation in our DFT code (262 atoms): 150 s on 16 vCPUs (AMD EPYC).", "r²SCAN single point with a search for lower states in our DFT code, 5 runs (261 to 263 atoms): 126 to 512 s each on 32 vCPUs (AMD EPYC, Intel Xeon).", "sketches of the reaction's routes from a model of springs: 6 s on 2 vCPUs (AMD EPYC).", "searches for saddles and their ends with a learned potential, and not DFT (263 atoms): 16 s on one shared H100.", "r²SCAN single point in our DFT code, 2 runs (263 atoms): 129 to 169 s each on 16 vCPUs (Intel Xeon).", "r²SCAN relaxation of a reaction's end in our DFT code, 4 runs (263 atoms): 175 to 799 s each on 16 vCPUs (AMD EPYC, Intel Xeon).", "search of the reaction's routes with the learned potential PET-MAD (263 atoms): 349 s on 16 vCPUs (Intel Xeon).", "r²SCAN elastic band in our DFT code, 2 runs (263 atoms): 1,826 to 2,044 s each on 32 vCPUs (AMD EPYC).", "r²SCAN relaxation of a reaction's end in our DFT code (261 atoms): 496 s on 32 vCPUs (Intel Xeon).", "HSE06 single point with a search for lower states in our DFT code, 2 runs (262 to 263 atoms): 987 to 2,690 s each on 60 vCPUs (AMD EPYC, Intel Xeon).", "HSE06 single point with a search for lower states in our DFT code, 3 runs (261 to 263 atoms): 55 to 102 s each on one H100.", "HISS single point with a search for lower states in our DFT code, 5 runs (261 to 263 atoms): 71 to 136 s each on one H100.", "r²SCAN displacements of hydrogen in our DFT code, 3 runs (263 atoms): 1,002 to 2,046 s each on 16 vCPUs (Intel Xeon)."]}